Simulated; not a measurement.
{"material": "In on Ga₂AsP(001)", "family": "semiconductors under one contact", "design": {"semiconductor": "Ga2AsP", "face": "(001)", "contact": "In"}, "name": "In on Ga₂AsP(001)", "semiconductor": "Ga2AsP", "semiconductor_face": "(001)", "contact": "In", "contact_structure": "body-centred tetragonal", "contact_space_group": "I4/mmm", "spin": "none, so any magnetic order is left out", "terminating_element": null, "segregated_element": null, "method": "Periodic cells of alternating semiconductor and contact, each with two interfaces and its own orientation of the contact, which takes the strain. The learned potential PET-MAD chose each cell's endings and arrangement. Our DFT code then relaxed all but the semiconductor's middle in r²SCAN (PAW, 480 eV). A barrier joins r²SCAN's Fermi level to the bulk's HSE06 band edges through the electrostatic potential in that middle, with spin–orbit coupling in the valence edge. It and the interface energy are means of the cell's two interfaces. The interface energy is against the bulk semiconductor and the strained contact, whose strain energy is the learned potential's, at the chemical potentials given, which are in the middle of any range that is left free, and against the pure element for any added atoms. That with no reservoir has each cell at the potentials that favour it least, of those that the two crystals allow with the difference between the two mixed elements held as given. A relaxation has settled once its forces are under 0.12 eV/Å and the next step promises under 0.03 eV, or once they are under 0.35 eV/Å and two steps have gained under 0.03 eV.", "check_against_measurements": {"summary": "The calculated electron barriers were compared with 84 published values, for cleanly laid metals and a few silicides on 16 semiconductors, and their difference between two semiconductors under one contact was 0.42 eV off (root mean square), or 0.38 eV without two partly finished cases. Diamond, SiC, GaN and ZnO were then set aside, as their barriers had been 0.6 to 1.2 eV off in separate checks of changing the contact, and on the other eleven it was 0.30 eV off, against 0.58 eV for predicting none, with barriers that were 0.16 eV too low on average, and nearly 0.4 eV on ZnS, ZnTe and CdTe. The difference between two contacts on one III–V crystal was worse than predicting none, and so was that between two nitrides or other such compounds on Si or Ge. On Ge, counting a later comparison, six of the seven contacts that were calculated under 0.35 eV measure 0.49 to 0.60. The ordered alloys, InAs, GaSb, AlSb, AlP, BP, BAs, BeTe, CdSe, the polar faces of CdS, compound contacts on any of these but Si and Ge, hole barriers, interface energies and the effect of changing the face are unchecked.", "properties": {"electron barrier": {"bar": "missed, with an error in a change of 0.42 eV, against a bar of 0.40 and 1.50 for predicting no change, once two partly finished cases are counted", "least_change_taken_as_resolved": "0.45 eV"}}, "failed": {"a barrier's change between two contacts on one III–V crystal": "an error in a change of 0.22 eV, against a bar of 0.40 and 0.17 for predicting no change", "a barrier's change between two nitrides or other such compounds on Si or Ge": "an error in a change of 0.36 eV, against a bar of 0.40 and 0.26 for predicting no change"}}, "notes": ["arsenic's chemical potential is against its layers as r²SCAN relaxed them, which lie much further apart than in grey arsenic", "every interface is clean and at 0 K; the search lets the outer 3 to 4 Å of each crystal mix, which for a reactive metal can take up most or all of the contact, as that may be only 11 Å thick", "the search is short and can miss the lowest arrangement, and the barriers have no image lowering or band bending", "the k-mesh is shifted to leave out the zone's centre, so states at a band's very edge aren't sampled; a negative barrier means that the Fermi level lies in the band, and its size is rough", "VASP supplied the band edges' small steps from the k-mesh to the true extrema, and the spin–orbit shift", "the two mixed elements' chemical potentials differ as the energies of formation of GaAs and GaP do, or as nearly as the contact allows", "Ga₂AsP is an ordered crystal, which stands for the alloy with equal parts"], "caution": "Some of these results are doubtful; see the notes after them.", "electron_barrier_eV": 1.33, "hole_barrier_eV": 0.47, "hse06_band_gap_eV": 1.81, "interface_energy_J_per_m2": 0.36, "interface_energy_with_no_reservoir_J_per_m2": 0.67, "values_are": "means over the cells", "cells_without_a_result": 0, "barrier_standard_error_eV": 0.07, "barrier_standard_error_is": "from the 0.14 eV by which such a contact's cells usually scatter", "chemical_potentials_against_the_elements_eV": {"Ga": -0.44, "As": -0.44, "P": -0.59, "In": 0.0}, "cells": [{"contact_face": "(112)", "contact_strains_percent": [2.7, -3.4], "area_angstrom2": 92.7, "formula": "As33Ga54In47P30", "electron_barrier_eV": 1.3, "hole_barrier_eV": 0.51, "interface_energy_J_per_m2": 0.36, "k_mesh": [6, 2, 1], "largest_force_eV_per_angstrom": 0.07, "relaxation_settled": true, "thickest_mixed_layer_angstrom": 1.8, "contact_atoms": 47, "contact_atoms_over_3.6_angstrom_from_the_semiconductors": 28, "structure_from_the_learned_potential": {"lattice_angstrom": [[3.93, 3.931, 0.0], [-11.791, 11.792, 0.0], [4.148, -5.564, 41.477]], "species": ["In", "In", "In", "In", "In", "In", "As", "In", "In", "In", "In", "In", "In", "P", "P", "P", "P", "P", "P", "Ga", "Ga", "Ga", "Ga", "Ga", "Ga", "As", "As", "As", "As", "As", "As", "Ga", "Ga", "Ga", "Ga", "Ga", "Ga", "P", "P", "P", "P", "P", "P", "Ga", "Ga", "Ga", "Ga", "Ga", "Ga", "As", "As", "As", "As", "As", "As", "Ga", "Ga", "Ga", "Ga", "Ga", "Ga", "P", "P", "P", "P", "P", "P", "Ga", "Ga", "Ga", "Ga", "Ga", "Ga", "As", "As", "As", "As", "As", "As", "Ga", "Ga", "Ga", "Ga", "Ga", "Ga", "P", "P", "P", "P", "P", "P", "Ga", "Ga", "Ga", "Ga", "Ga", "Ga", "As", "As", "As", "As", "As", "As", "Ga", "Ga", "Ga", "Ga", "Ga", "Ga", "P", "P", "P", "P", "P", "P", "Ga", "Ga", "Ga", "Ga", "Ga", "Ga", "As", "As", "As", "As", "As", "As", "In", "In", "In", "In", "In", "In", "As", "As", "In", "In", "In", "In", "In", "In", "In", "In", "In", "In", "In", "In", "In", "In", "In", "In", "In", "In", "In", "In", "In", "In", "In", "In", "In", "In", "In", "In", "In"], "cartesian_positions_angstrom": [[-3.221, 3.302, -16.576], [-3.015, 7.485, -17.755], [-7.78, 10.263, -16.237], [-7.869, 13.403, -16.224], [-3.824, 9.956, -16.338], [-0.431, 1.849, -16.122], [-3.657, 5.777, -15.68], [-5.736, 9.812, -14.143], [-5.835, 13.73, -14.145], [1.804, 1.957, -14.211], [-5.876, 5.87, -14.135], [1.38, 5.914, -13.984], [-1.583, 5.884, -14.039], [-5.88, 7.854, -12.541], [-5.88, 11.781, -12.529], [-9.844, 11.793, -12.569], [1.931, 3.891, -12.553], [-1.94, 7.872, -12.489], [-1.96, 3.921, -12.455], [-7.846, 7.866, -11.19], [-7.872, 11.796, -11.212], [-7.873, 15.719, -11.218], [-3.919, 7.858, -11.184], [-0.001, 3.867, -11.147], [-3.926, 3.976, -11.134], [-3.926, 9.832, -9.749], [-7.859, 9.834, -9.761], [-7.869, 13.756, -9.767], [-0.0, 5.883, -9.748], [-0.001, 1.921, -9.718], [-3.93, 5.923, -9.703], [-9.828, 9.826, -8.323], [-5.895, 9.836, -8.315], [-1.972, 9.836, -8.292], [-9.82, 13.739, -8.302], [1.952, 5.883, -8.3], [-1.952, 5.896, -8.295], [-5.896, 11.796, -6.962], [-9.824, 11.777, -6.956], [-1.961, 7.865, -6.95], [-5.9, 7.874, -6.954], [1.963, 3.916, -6.956], [-1.964, 3.923, -6.955], [-7.861, 7.862, -5.61], [-7.861, 11.792, -5.61], [-3.93, 3.931, -5.61], [-3.93, 7.862, -5.61], [0.0, 0.0, -5.61], [0.0, 3.931, -5.61], [-7.861, 9.827, -4.171], [-7.861, 13.758, -4.171], [-3.93, 5.896, -4.171], [-3.93, 9.827, -4.171], [0.0, 1.965, -4.171], [0.0, 5.896, -4.171], [-5.896, 13.758, -2.731], [-9.826, 13.758, -2.731], [-1.965, 9.827, -2.731], [-5.896, 9.827, -2.731], [1.965, 5.896, -2.731], [-1.965, 5.896, -2.731], [-5.896, 11.792, -1.39], [-9.826, 11.792, -1.39], [-1.965, 7.862, -1.39], [-5.896, 7.862, -1.39], [1.965, 3.931, -1.39], [-1.965, 3.931, -1.39], [-7.861, 7.862, -0.048], [-7.861, 11.792, -0.048], [-3.93, 3.931, -0.048], [-3.93, 7.862, -0.048], [0.0, 0.0, -0.048], [0.0, 3.931, -0.048], [-7.861, 9.827, 1.39], [-7.861, 13.758, 1.39], [-3.93, 5.896, 1.39], [-3.93, 9.827, 1.39], [0.0, 1.965, 1.39], [0.0, 5.896, 1.39], [-5.896, 13.758, 2.83], [-9.826, 13.758, 2.83], [-1.965, 9.827, 2.83], [-5.896, 9.827, 2.83], [1.965, 5.896, 2.83], [-1.965, 5.896, 2.83], [-5.896, 11.792, 4.172], [-9.826, 11.792, 4.172], [-1.965, 7.862, 4.172], [-5.896, 7.862, 4.172], [1.965, 3.931, 4.172], [-1.965, 3.931, 4.172], [-7.861, 7.862, 5.513], [-7.861, 11.792, 5.513], [-3.93, 3.931, 5.513], [-3.93, 7.862, 5.513], [0.0, 0.0, 5.513], [0.0, 3.931, 5.513], [-7.872, 9.824, 6.942], [-7.885, 13.763, 6.948], [-3.918, 5.895, 6.948], [-3.929, 9.821, 6.945], [-0.003, 1.969, 6.959], [0.012, 5.894, 6.955], [-9.848, 9.834, 8.367], [-5.904, 9.802, 8.369], [-1.956, 9.819, 8.374], [1.954, 1.99, 8.409], [-1.949, 5.894, 8.391], [-1.958, 1.976, 8.408], [-5.927, 11.782, 9.68], [-9.843, 11.796, 9.726], [-5.906, 7.839, 9.721], [-1.925, 7.858, 9.732], [1.966, 3.958, 9.779], [-1.958, 3.942, 9.766], [-7.87, 11.781, 11.053], [-3.988, 11.786, 11.031], [-3.906, 7.853, 11.032], [-11.771, 11.804, 11.121], [-0.005, 3.974, 11.135], [-3.912, 3.937, 11.136], [-7.85, 9.799, 12.464], [-7.851, 13.723, 12.509], [-4.001, 9.801, 12.444], [0.01, 2.003, 12.558], [-3.864, 5.938, 12.546], [-0.039, 5.934, 12.633], [-9.789, 9.641, 14.168], [-2.013, 10.122, 14.049], [2.0, 2.004, 14.237], [-5.927, 9.32, 14.162], [-1.954, 1.986, 14.272], [-2.001, 6.188, 14.379], [-5.669, 11.437, 15.744], [-10.019, 11.667, 15.877], [-6.941, 7.487, 16.508], [2.928, 3.98, 16.194], [-2.28, 8.302, 16.393], [-1.953, 4.059, 16.337], [-7.756, 11.788, 17.401], [-4.045, 5.561, 18.052], [-4.715, 8.761, 18.078], [-4.396, 12.282, 19.101], [-10.774, 10.397, 18.693], [0.496, 2.641, 17.565], [0.092, 5.966, 17.675], [-1.978, 7.23, 19.582], [-2.01, 10.274, 20.484], [-5.822, 9.766, 20.679], [-8.281, 11.508, 20.312], [2.644, 4.475, 19.139], [-1.811, 3.694, 19.631], [-3.592, 4.649, 21.923], [-3.708, 7.954, 22.071], [-4.128, 11.913, 22.256], [-10.545, 9.72, 21.824], [1.321, 1.809, 20.509], [0.304, 5.302, 21.103], [-1.389, 6.333, 23.564], [-5.973, 6.133, 23.791], [-5.832, 9.777, 23.947], [-8.507, 11.362, 23.492], [-0.898, 0.047, 22.201], [-1.939, 2.589, 23.722]]}, "structure_relaxed_in_r2scan": {"lattice_angstrom": [[3.93, 3.931, 0.0], [-11.791, 11.792, 0.0], [3.372, -5.549, 41.791]], "species": ["In", "In", "In", "In", "In", "In", "As", "In", "In", "In", "In", "In", "In", "P", "P", "P", "P", "P", "P", "Ga", "Ga", "Ga", "Ga", "Ga", "Ga", "As", "As", "As", "As", "As", "As", "Ga", "Ga", "Ga", "Ga", "Ga", "Ga", "P", "P", "P", "P", "P", "P", "Ga", "Ga", "Ga", "Ga", "Ga", "Ga", "As", "As", "As", "As", "As", "As", "Ga", "Ga", "Ga", "Ga", "Ga", "Ga", "P", "P", "P", "P", "P", "P", "Ga", "Ga", "Ga", "Ga", "Ga", "Ga", "As", "As", "As", "As", "As", "As", "Ga", "Ga", "Ga", "Ga", "Ga", "Ga", "P", "P", "P", "P", "P", "P", "Ga", "Ga", "Ga", "Ga", "Ga", "Ga", "As", "As", "As", "As", "As", "As", "Ga", "Ga", "Ga", "Ga", "Ga", "Ga", "P", "P", "P", "P", "P", "P", "Ga", "Ga", "Ga", "Ga", "Ga", "Ga", "As", "As", "As", "As", "As", "As", "In", "In", "In", "In", "In", "In", "As", "As", "In", "In", "In", "In", "In", "In", "In", "In", "In", "In", "In", "In", "In", "In", "In", "In", "In", "In", "In", "In", "In", "In", "In", "In", "In", "In", "In", "In", "In"], "cartesian_positions_angstrom": [[-3.745, 3.062, -16.351], [-2.673, 7.394, -17.61], [-7.821, 10.322, -16.242], [-7.808, 13.49, -16.285], [-3.958, 9.786, -16.266], [-0.311, 2.045, -16.152], [-3.668, 5.647, -15.677], [-5.89, 9.855, -14.095], [-5.874, 13.758, -14.106], [1.879, 1.982, -14.194], [-5.88, 5.86, -14.158], [1.638, 5.895, -14.012], [-1.599, 5.85, -14.016], [-5.892, 7.844, -12.554], [-5.888, 11.806, -12.49], [-9.844, 11.823, -12.536], [1.923, 3.893, -12.5], [-1.945, 7.868, -12.495], [-1.936, 3.91, -12.421], [-7.838, 7.862, -11.181], [-7.881, 11.803, -11.188], [-7.874, 15.732, -11.196], [-3.925, 7.855, -11.201], [0.006, 3.884, -11.108], [-3.931, 3.979, -11.148], [-3.929, 9.823, -9.747], [-7.857, 9.832, -9.748], [-7.868, 13.765, -9.746], [0.003, 5.904, -9.732], [0.0, 1.93, -9.692], [-3.933, 5.926, -9.71], [-9.826, 9.824, -8.308], [-5.893, 9.835, -8.304], [-1.974, 9.835, -8.291], [-9.817, 13.746, -8.282], [1.952, 5.894, -8.28], [-1.957, 5.904, -8.291], [-5.896, 11.795, -6.956], [-9.821, 11.781, -6.95], [-1.964, 7.869, -6.949], [-5.9, 7.871, -6.954], [1.963, 3.924, -6.947], [-1.965, 3.935, -6.949], [-7.861, 7.862, -5.61], [-7.861, 11.792, -5.61], [-3.93, 3.931, -5.61], [-3.93, 7.862, -5.61], [0.0, 0.0, -5.61], [0.0, 3.931, -5.61], [-7.861, 9.827, -4.171], [-7.861, 13.758, -4.171], [-3.93, 5.896, -4.171], [-3.93, 9.827, -4.171], [0.0, 1.965, -4.171], [0.0, 5.896, -4.171], [-5.896, 13.758, -2.731], [-9.826, 13.758, -2.731], [-1.965, 9.827, -2.731], [-5.896, 9.827, -2.731], [1.965, 5.896, -2.731], [-1.965, 5.896, -2.731], [-5.896, 11.792, -1.39], [-9.826, 11.792, -1.39], [-1.965, 7.862, -1.39], [-5.896, 7.862, -1.39], [1.965, 3.931, -1.39], [-1.965, 3.931, -1.39], [-7.861, 7.862, -0.048], [-7.861, 11.792, -0.048], [-3.93, 3.931, -0.048], [-3.93, 7.862, -0.048], [0.0, 0.0, -0.048], [0.0, 3.931, -0.048], [-7.861, 9.827, 1.39], [-7.861, 13.758, 1.39], [-3.93, 5.896, 1.39], [-3.93, 9.827, 1.39], [0.0, 1.965, 1.39], [0.0, 5.896, 1.39], [-5.896, 13.758, 2.83], [-9.826, 13.758, 2.83], [-1.965, 9.827, 2.83], [-5.896, 9.827, 2.83], [1.965, 5.896, 2.83], [-1.965, 5.896, 2.83], [-5.896, 11.792, 4.172], [-9.826, 11.792, 4.172], [-1.965, 7.862, 4.172], [-5.896, 7.862, 4.172], [1.965, 3.931, 4.172], [-1.965, 3.931, 4.172], [-7.861, 7.862, 5.513], [-7.861, 11.792, 5.513], [-3.93, 3.931, 5.513], [-3.93, 7.862, 5.513], [0.0, 0.0, 5.513], [0.0, 3.931, 5.513], [-7.854, 9.823, 6.942], [-7.869, 13.762, 6.944], [-3.913, 5.896, 6.948], [-3.918, 9.82, 6.947], [0.005, 1.97, 6.955], [0.016, 5.893, 6.951], [-9.828, 9.827, 8.362], [-5.888, 9.798, 8.377], [-1.946, 9.82, 8.38], [1.968, 1.984, 8.399], [-1.946, 5.891, 8.386], [-1.954, 1.97, 8.4], [-5.904, 11.783, 9.677], [-9.816, 11.79, 9.706], [-5.887, 7.835, 9.729], [-1.916, 7.852, 9.723], [1.979, 3.951, 9.758], [-1.96, 3.939, 9.747], [-7.848, 11.765, 11.037], [-3.969, 11.781, 11.034], [-3.88, 7.842, 11.034], [-11.747, 11.792, 11.081], [-0.003, 3.959, 11.092], [-3.908, 3.917, 11.124], [-7.81, 9.8, 12.453], [-7.815, 13.726, 12.454], [-3.97, 9.793, 12.44], [0.032, 1.992, 12.504], [-3.831, 5.917, 12.536], [-0.034, 5.895, 12.595], [-9.77, 9.682, 14.129], [-1.971, 10.214, 14.021], [2.036, 2.045, 14.162], [-5.891, 9.378, 14.182], [-1.933, 1.897, 14.205], [-1.969, 6.123, 14.391], [-5.688, 11.517, 15.735], [-9.949, 11.748, 15.779], [-6.936, 7.399, 16.49], [3.071, 3.938, 16.206], [-2.062, 8.309, 16.342], [-1.897, 3.901, 16.322], [-7.785, 11.599, 17.451], [-3.802, 5.752, 17.896], [-4.661, 8.838, 17.987], [-4.367, 12.881, 18.65], [-11.217, 10.034, 19.156], [0.551, 2.542, 17.637], [0.208, 5.744, 17.624], [-1.615, 7.334, 19.504], [-1.601, 10.479, 20.387], [-5.62, 10.507, 20.334], [-8.707, 11.248, 20.793], [2.581, 4.45, 19.239], [-2.036, 3.641, 19.612], [-3.621, 4.64, 22.125], [-3.383, 8.018, 21.95], [-3.692, 12.348, 21.833], [-11.06, 9.461, 22.362], [1.172, 1.788, 20.786], [0.074, 5.097, 21.216], [-1.727, 6.462, 23.906], [-6.474, 6.361, 23.851], [-5.808, 10.07, 23.808], [-8.836, 10.736, 23.977], [-1.182, 0.057, 22.453], [-2.523, 2.318, 24.059]]}}, {"contact_face": "(001)", "contact_strains_percent": [-4.2, -4.2], "area_angstrom2": 77.2, "formula": "As27Ga45In47P25", "electron_barrier_eV": 1.39, "hole_barrier_eV": 0.42, "interface_energy_J_per_m2": 0.36, "k_mesh": [4, 4, 1], "largest_force_eV_per_angstrom": 0.058, "relaxation_settled": true, "thickest_mixed_layer_angstrom": 1.8, "contact_atoms": 47, "contact_atoms_over_3.6_angstrom_from_the_semiconductors": 33, "structure_from_the_learned_potential": {"lattice_angstrom": [[-7.861, 3.931, 0.0], [-3.93, -7.861, 0.0], [-3.867, -2.19, 44.227]], "species": ["In", "In", "In", "In", "In", "In", "In", "In", "In", "In", "As", "In", "In", "In", "In", "In", "P", "P", "P", "P", "P", "Ga", "Ga", "Ga", "Ga", "Ga", "As", "As", "As", "As", "As", "Ga", "Ga", "Ga", "Ga", "Ga", "P", "P", "P", "P", "P", "Ga", "Ga", "Ga", "Ga", "Ga", "As", "As", "As", "As", "As", "Ga", "Ga", "Ga", "Ga", "Ga", "P", "P", "P", "P", "P", "Ga", "Ga", "Ga", "Ga", "Ga", "As", "As", "As", "As", "As", "Ga", "Ga", "Ga", "Ga", "Ga", "P", "P", "P", "P", "P", "Ga", "Ga", "Ga", "Ga", "Ga", "As", "As", "As", "As", "As", "Ga", "Ga", "Ga", "Ga", "Ga", "P", "P", "P", "P", "P", "Ga", "Ga", "Ga", "Ga", "Ga", "As", "As", "As", "As", "As", "In", "In", "In", "In", "In", "As", "In", "In", "In", "In", "In", "In", "In", "In", "In", "In", "In", "In", "In", "In", "In", "In", "In", "In", "In", "In", "In", "In", "In", "In", "In", "In", "In"], "cartesian_positions_angstrom": [[-5.914, 0.736, -18.31], [-8.108, -4.037, -17.927], [-9.035, 0.085, -18.873], [-2.247, -0.82, -17.987], [-3.88, -3.907, -17.503], [-11.111, -3.866, -17.629], [-3.792, 1.459, -16.276], [-4.402, -1.47, -16.079], [-7.556, -1.533, -16.529], [-8.049, 1.486, -16.159], [-3.636, -5.9, -15.738], [-5.823, 1.934, -14.215], [-2.237, -1.994, -14.14], [-5.841, -5.93, -14.193], [-9.424, -1.934, -14.09], [-6.257, -1.93, -13.907], [-9.791, -3.959, -12.574], [-1.948, -0.016, -12.552], [-5.895, -3.998, -12.531], [-1.966, -3.919, -12.501], [-5.922, 0.081, -12.451], [-7.838, 3.922, -11.223], [-7.886, 0.061, -11.132], [-7.868, -3.984, -11.185], [-3.924, -3.951, -11.181], [-3.909, 0.004, -11.185], [-7.866, -1.976, -9.77], [-3.929, -5.916, -9.753], [-7.863, 2.004, -9.707], [-3.932, -1.971, -9.752], [-7.855, -5.915, -9.718], [-9.819, -1.972, -8.317], [-1.979, -1.958, -8.296], [-5.905, -1.969, -8.321], [-5.893, 1.964, -8.287], [-5.885, -5.901, -8.3], [-9.823, -3.928, -6.951], [-1.965, -3.936, -6.962], [-5.894, -3.931, -6.96], [-5.898, -0.01, -6.957], [-1.968, 0.002, -6.947], [-7.861, -3.931, -5.61], [-7.861, 0.0, -5.61], [-3.93, -3.931, -5.61], [-3.93, 0.0, -5.61], [0.0, 0.0, -5.61], [-7.861, -1.965, -4.171], [-7.861, 1.965, -4.171], [-3.93, -1.965, -4.171], [-3.93, 1.965, -4.171], [-3.93, -5.896, -4.171], [-9.826, -1.965, -2.731], [-1.965, -1.965, -2.731], [-5.896, -1.965, -2.731], [-5.896, 1.965, -2.731], [-5.896, -5.896, -2.731], [-9.826, -3.931, -1.39], [-1.965, -3.931, -1.39], [-5.896, -3.931, -1.39], [-5.896, 0.0, -1.39], [-1.965, 0.0, -1.39], [-7.861, -3.931, -0.048], [-7.861, 0.0, -0.048], [-3.93, -3.931, -0.048], [-3.93, 0.0, -0.048], [0.0, 0.0, -0.048], [-7.861, -1.965, 1.39], [-7.861, 1.965, 1.39], [-3.93, -1.965, 1.39], [-3.93, 1.965, 1.39], [-3.93, -5.896, 1.39], [-9.826, -1.965, 2.83], [-1.965, -1.965, 2.83], [-5.896, -1.965, 2.83], [-5.896, 1.965, 2.83], [-5.896, -5.896, 2.83], [-9.826, -3.931, 4.172], [-1.965, -3.931, 4.172], [-5.896, -3.931, 4.172], [-5.896, 0.0, 4.172], [-1.965, 0.0, 4.172], [-7.861, -3.931, 5.513], [-7.861, 0.0, 5.513], [-3.93, -3.931, 5.513], [-3.93, 0.0, 5.513], [0.0, 0.0, 5.513], [-7.855, -1.968, 6.947], [-7.858, 1.965, 6.942], [-3.934, -1.966, 6.952], [-3.931, 1.965, 6.952], [-3.936, -5.896, 6.949], [-9.824, -1.976, 8.378], [-1.96, -1.958, 8.379], [-5.9, 1.962, 8.391], [-5.897, -1.969, 8.403], [-5.899, -5.883, 8.399], [-9.799, -0.003, 9.694], [-5.888, 0.004, 9.744], [-5.913, -3.928, 9.752], [-9.85, -3.941, 9.731], [-1.963, 0.002, 9.737], [-3.886, -3.928, 11.037], [-7.858, -0.008, 11.087], [-3.916, 0.015, 11.103], [-7.914, -3.945, 11.102], [-0.012, -0.0, 11.114], [-3.939, -1.975, 12.477], [-3.937, -5.857, 12.488], [-7.886, -1.978, 12.521], [-7.882, 1.941, 12.551], [-7.803, -5.896, 12.571], [-9.856, -1.856, 14.229], [-2.03, -1.969, 14.233], [-5.898, -2.482, 14.146], [-5.879, 1.866, 14.21], [-5.834, -5.31, 14.236], [-5.87, -0.363, 15.69], [-1.368, 0.386, 15.966], [-10.13, -4.034, 16.249], [-2.3, -3.839, 16.42], [-7.574, -0.575, 17.751], [-3.822, -0.702, 17.336], [-6.399, -6.143, 18.576], [-7.855, -3.454, 18.051], [-0.581, -1.64, 18.044], [-4.839, -3.444, 17.987], [-3.24, -6.1, 18.369], [-5.529, 1.808, 18.933], [-2.864, -1.911, 20.084], [-7.745, 2.791, 21.094], [-4.964, -6.245, 21.264], [-10.001, -0.789, 20.824], [-6.927, -0.412, 20.747], [-4.037, 0.429, 21.433], [-8.887, -3.615, 20.945], [-5.671, -3.145, 21.067], [-3.635, -4.229, 23.388], [-8.437, 0.683, 23.283], [-1.986, -0.685, 23.938], [-10.562, -3.893, 23.837], [-7.863, -2.257, 23.674], [-4.859, -1.566, 23.83], [-5.619, 1.165, 24.525], [-7.188, -5.156, 23.26]]}, "structure_relaxed_in_r2scan": {"lattice_angstrom": [[-7.861, 3.931, 0.0], [-3.93, -7.861, 0.0], [-3.754, -2.145, 44.261]], "species": ["In", "In", "In", "In", "In", "In", "In", "In", "In", "In", "As", "In", "In", "In", "In", "In", "P", "P", "P", "P", "P", "Ga", "Ga", "Ga", "Ga", "Ga", "As", "As", "As", "As", "As", "Ga", "Ga", "Ga", "Ga", "Ga", "P", "P", "P", "P", "P", "Ga", "Ga", "Ga", "Ga", "Ga", "As", "As", "As", "As", "As", "Ga", "Ga", "Ga", "Ga", "Ga", "P", "P", "P", "P", "P", "Ga", "Ga", "Ga", "Ga", "Ga", "As", "As", "As", "As", "As", "Ga", "Ga", "Ga", "Ga", "Ga", "P", "P", "P", "P", "P", "Ga", "Ga", "Ga", "Ga", "Ga", "As", "As", "As", "As", "As", "Ga", "Ga", "Ga", "Ga", "Ga", "P", "P", "P", "P", "P", "Ga", "Ga", "Ga", "Ga", "Ga", "As", "As", "As", "As", "As", "In", "In", "In", "In", "In", "As", "In", "In", "In", "In", "In", "In", "In", "In", "In", "In", "In", "In", "In", "In", "In", "In", "In", "In", "In", "In", "In", "In", "In", "In", "In", "In", "In"], "cartesian_positions_angstrom": [[-5.852, 0.785, -18.331], [-8.146, -4.02, -17.953], [-9.111, 0.117, -18.868], [-2.283, -0.848, -18.024], [-3.954, -3.919, -17.478], [-11.134, -3.852, -17.638], [-3.82, 1.502, -16.234], [-4.396, -1.416, -16.049], [-7.519, -1.545, -16.579], [-8.018, 1.456, -16.208], [-3.618, -5.902, -15.703], [-5.878, 1.945, -14.18], [-2.196, -1.997, -14.154], [-5.819, -5.934, -14.177], [-9.398, -1.944, -14.069], [-6.266, -1.928, -13.891], [-9.792, -3.958, -12.544], [-1.944, -0.024, -12.545], [-5.897, -3.998, -12.519], [-1.95, -3.916, -12.498], [-5.918, 0.082, -12.428], [-7.842, 3.928, -11.216], [-7.884, 0.06, -11.121], [-7.863, -3.989, -11.173], [-3.919, -3.952, -11.187], [-3.899, -0.005, -11.183], [-7.861, -1.977, -9.762], [-3.929, -5.912, -9.747], [-7.86, 2.008, -9.701], [-3.925, -1.977, -9.75], [-7.852, -5.921, -9.711], [-9.818, -1.971, -8.309], [-1.974, -1.96, -8.286], [-5.899, -1.969, -8.313], [-5.891, 1.964, -8.278], [-5.884, -5.9, -8.289], [-9.823, -3.927, -6.951], [-1.964, -3.935, -6.959], [-5.892, -3.929, -6.958], [-5.896, -0.009, -6.955], [-1.967, 0.001, -6.945], [-7.861, -3.931, -5.61], [-7.861, 0.0, -5.61], [-3.93, -3.931, -5.61], [-3.93, 0.0, -5.61], [0.0, 0.0, -5.61], [-7.861, -1.965, -4.171], [-7.861, 1.965, -4.171], [-3.93, -1.965, -4.171], [-3.93, 1.965, -4.171], [-3.93, -5.896, -4.171], [-9.826, -1.965, -2.731], [-1.965, -1.965, -2.731], [-5.896, -1.965, -2.731], [-5.896, 1.965, -2.731], [-5.896, -5.896, -2.731], [-9.826, -3.931, -1.39], [-1.965, -3.931, -1.39], [-5.896, -3.931, -1.39], [-5.896, 0.0, -1.39], [-1.965, 0.0, -1.39], [-7.861, -3.931, -0.048], [-7.861, 0.0, -0.048], [-3.93, -3.931, -0.048], [-3.93, 0.0, -0.048], [0.0, 0.0, -0.048], [-7.861, -1.965, 1.39], [-7.861, 1.965, 1.39], [-3.93, -1.965, 1.39], [-3.93, 1.965, 1.39], [-3.93, -5.896, 1.39], [-9.826, -1.965, 2.83], [-1.965, -1.965, 2.83], [-5.896, -1.965, 2.83], [-5.896, 1.965, 2.83], [-5.896, -5.896, 2.83], [-9.826, -3.931, 4.172], [-1.965, -3.931, 4.172], [-5.896, -3.931, 4.172], [-5.896, 0.0, 4.172], [-1.965, 0.0, 4.172], [-7.861, -3.931, 5.513], [-7.861, 0.0, 5.513], [-3.93, -3.931, 5.513], [-3.93, 0.0, 5.513], [0.0, 0.0, 5.513], [-7.855, -1.968, 6.949], [-7.86, 1.966, 6.943], [-3.934, -1.966, 6.953], [-3.929, 1.965, 6.953], [-3.935, -5.897, 6.951], [-9.824, -1.979, 8.378], [-1.961, -1.962, 8.379], [-5.9, 1.958, 8.385], [-5.896, -1.976, 8.403], [-5.897, -5.89, 8.401], [-9.799, -0.006, 9.697], [-5.884, 0.002, 9.738], [-5.905, -3.932, 9.753], [-9.85, -3.944, 9.725], [-1.968, -0.005, 9.735], [-3.882, -3.936, 11.038], [-7.853, -0.013, 11.069], [-3.923, 0.005, 11.097], [-7.912, -3.956, 11.085], [-0.014, -0.011, 11.092], [-3.936, -1.985, 12.486], [-3.957, -5.877, 12.482], [-7.872, -1.983, 12.499], [-7.877, 1.938, 12.523], [-7.803, -5.902, 12.554], [-9.851, -1.892, 14.18], [-2.0, -1.931, 14.223], [-5.902, -2.478, 14.144], [-5.883, 1.868, 14.188], [-5.85, -5.317, 14.233], [-5.868, -0.354, 15.686], [-1.366, 0.394, 16.002], [-10.052, -4.011, 16.245], [-2.309, -3.884, 16.388], [-7.588, -0.551, 17.743], [-3.855, -0.68, 17.394], [-6.382, -6.165, 18.684], [-7.818, -3.44, 18.072], [-0.579, -1.609, 18.071], [-4.823, -3.488, 17.929], [-3.292, -6.184, 18.384], [-5.517, 1.805, 18.885], [-2.933, -1.898, 20.099], [-7.698, 2.795, 21.057], [-5.036, -6.278, 21.381], [-10.045, -0.81, 20.737], [-7.023, -0.375, 20.714], [-4.159, 0.457, 21.502], [-8.83, -3.631, 20.917], [-5.696, -3.132, 20.992], [-3.544, -4.275, 23.371], [-8.437, 0.76, 23.295], [-1.977, -0.603, 23.934], [-10.55, -3.836, 23.857], [-7.832, -2.209, 23.57], [-4.822, -1.616, 23.807], [-5.595, 1.16, 24.542], [-7.208, -5.152, 23.362]]}}, {"contact_face": "(101)", "contact_strains_percent": [0.5, -4.6], "area_angstrom2": 46.3, "formula": "As16Ga27In26P15", "electron_barrier_eV": 1.37, "hole_barrier_eV": 0.44, "interface_energy_J_per_m2": 0.37, "rough_electron_barriers_at_the_semiconductors_upper_and_lower_faces_from_the_field_in_its_middle_eV": [1.5, 1.24], "k_mesh": [6, 4, 1], "largest_force_eV_per_angstrom": 0.07, "relaxation_settled": true, "thickest_mixed_layer_angstrom": 1.6, "contact_atoms": 26, "contact_atoms_over_3.6_angstrom_from_the_semiconductors": 17, "structure_from_the_learned_potential": {"lattice_angstrom": [[3.93, 3.931, 0.0], [-7.861, 3.931, 0.0], [3.003, 1.353, 42.418]], "species": ["In", "In", "In", "In", "In", "In", "In", "In", "As", "In", "In", "In", "P", "P", "P", "Ga", "Ga", "Ga", "As", "As", "As", "Ga", "Ga", "Ga", "P", "P", "P", "Ga", "Ga", "Ga", "As", "As", "As", "Ga", "Ga", "Ga", "P", "P", "P", "Ga", "Ga", "Ga", "As", "As", "As", "Ga", "Ga", "Ga", "P", "P", "P", "Ga", "Ga", "Ga", "As", "As", "As", "Ga", "Ga", "Ga", "P", "P", "P", "Ga", "Ga", "Ga", "As", "As", "As", "In", "In", "In", "In", "In", "In", "In", "In", "In", "In", "In", "In", "In", "In", "In"], "cartesian_positions_angstrom": [[0.936, 4.966, -19.015], [-4.956, 6.448, -18.801], [-2.335, 4.135, -18.705], [-5.688, 3.343, -18.515], [-0.042, 1.768, -18.695], [-0.192, 4.651, -16.29], [-3.792, 7.058, -16.14], [-3.889, 3.919, -16.003], [-0.036, 1.925, -15.769], [-5.757, 5.872, -14.158], [-2.17, 1.96, -14.145], [-1.907, 5.882, -14.138], [1.955, 3.916, -12.542], [-5.875, 3.928, -12.515], [-1.972, 3.918, -12.512], [-0.006, 0.014, -11.197], [0.004, 3.904, -11.182], [-3.926, 3.936, -11.16], [0.002, 5.884, -9.749], [-3.932, 5.908, -9.746], [-0.001, 1.957, -9.735], [-1.963, 5.896, -8.307], [-5.892, 5.896, -8.3], [-1.971, 1.96, -8.3], [-5.894, 3.928, -6.958], [1.964, 3.928, -6.954], [-1.967, 3.929, -6.959], [-3.93, 3.931, -5.61], [0.0, 0.0, -5.61], [0.0, 3.931, -5.61], [-3.93, 5.896, -4.171], [0.0, 1.965, -4.171], [0.0, 5.896, -4.171], [-5.896, 5.896, -2.731], [-1.965, 1.965, -2.731], [-1.965, 5.896, -2.731], [-5.896, 3.931, -1.39], [1.965, 3.931, -1.39], [-1.965, 3.931, -1.39], [-3.93, 3.931, -0.048], [0.0, 0.0, -0.048], [0.0, 3.931, -0.048], [-3.93, 5.896, 1.39], [0.0, 1.965, 1.39], [0.0, 5.896, 1.39], [-5.896, 5.896, 2.83], [-1.965, 1.965, 2.83], [-1.965, 5.896, 2.83], [-5.896, 3.931, 4.172], [1.965, 3.931, 4.172], [-1.965, 3.931, 4.172], [-3.93, 3.931, 5.513], [0.0, 0.0, 5.513], [0.0, 3.931, 5.513], [-3.933, 5.896, 6.954], [0.002, 1.963, 6.944], [-0.003, 5.898, 6.945], [-1.965, 1.966, 8.38], [-5.903, 5.886, 8.395], [-1.961, 5.909, 8.394], [1.948, 3.933, 9.723], [-1.954, 3.93, 9.721], [-5.894, 3.931, 9.753], [-3.893, 3.947, 11.088], [3.894, 3.918, 11.084], [-0.003, 3.932, 11.095], [-3.998, 1.985, 12.518], [0.059, 1.946, 12.51], [-3.934, 5.897, 12.547], [-1.968, 1.964, 14.1], [-2.006, 6.425, 14.25], [-5.867, 5.363, 14.248], [1.582, 3.76, 15.924], [-1.524, 4.051, 15.966], [-5.199, 5.47, 17.617], [-2.207, 6.508, 17.491], [-3.125, 3.151, 18.353], [-0.5, 0.961, 18.033], [0.12, 4.053, 18.526], [1.4, 1.8, 20.619], [-3.429, 6.49, 20.392], [-1.225, 4.278, 21.185], [2.179, 4.944, 20.954], [-4.272, 3.387, 21.139]]}, "structure_relaxed_in_r2scan": {"lattice_angstrom": [[3.93, 3.931, 0.0], [-7.861, 3.931, 0.0], [2.858, 1.357, 42.488]], "species": ["In", "In", "In", "In", "In", "In", "In", "In", "As", "In", "In", "In", "P", "P", "P", "Ga", "Ga", "Ga", "As", "As", "As", "Ga", "Ga", "Ga", "P", "P", "P", "Ga", "Ga", "Ga", "As", "As", "As", "Ga", "Ga", "Ga", "P", "P", "P", "Ga", "Ga", "Ga", "As", "As", "As", "Ga", "Ga", "Ga", "P", "P", "P", "Ga", "Ga", "Ga", "As", "As", "As", "Ga", "Ga", "Ga", "P", "P", "P", "Ga", "Ga", "Ga", "As", "As", "As", "In", "In", "In", "In", "In", "In", "In", "In", "In", "In", "In", "In", "In", "In", "In"], "cartesian_positions_angstrom": [[1.002, 4.918, -19.091], [-4.866, 6.44, -18.808], [-2.324, 4.137, -18.781], [-5.64, 3.325, -18.511], [0.032, 1.78, -18.724], [-0.3, 4.591, -16.381], [-3.808, 7.016, -16.104], [-3.883, 3.835, -16.0], [-0.081, 1.877, -15.75], [-5.796, 5.895, -14.141], [-2.189, 1.971, -14.121], [-1.914, 5.903, -14.108], [1.93, 3.93, -12.52], [-5.881, 3.95, -12.492], [-1.979, 3.934, -12.492], [-0.017, 0.028, -11.193], [-0.008, 3.914, -11.163], [-3.933, 3.951, -11.148], [-0.004, 5.896, -9.735], [-3.936, 5.924, -9.734], [-0.009, 1.964, -9.721], [-1.968, 5.904, -8.296], [-5.896, 5.9, -8.293], [-1.976, 1.966, -8.289], [-5.895, 3.935, -6.952], [1.963, 3.932, -6.95], [-1.968, 3.936, -6.955], [-3.93, 3.931, -5.61], [0.0, 0.0, -5.61], [0.0, 3.931, -5.61], [-3.93, 5.896, -4.171], [0.0, 1.965, -4.171], [0.0, 5.896, -4.171], [-5.896, 5.896, -2.731], [-1.965, 1.965, -2.731], [-1.965, 5.896, -2.731], [-5.896, 3.931, -1.39], [1.965, 3.931, -1.39], [-1.965, 3.931, -1.39], [-3.93, 3.931, -0.048], [0.0, 0.0, -0.048], [0.0, 3.931, -0.048], [-3.93, 5.896, 1.39], [0.0, 1.965, 1.39], [0.0, 5.896, 1.39], [-5.896, 5.896, 2.83], [-1.965, 1.965, 2.83], [-1.965, 5.896, 2.83], [-5.896, 3.931, 4.172], [1.965, 3.931, 4.172], [-1.965, 3.931, 4.172], [-3.93, 3.931, 5.513], [0.0, 0.0, 5.513], [0.0, 3.931, 5.513], [-3.93, 5.895, 6.954], [0.002, 1.963, 6.943], [-0.0, 5.895, 6.944], [-1.964, 1.96, 8.377], [-5.902, 5.881, 8.392], [-1.958, 5.902, 8.393], [1.953, 3.927, 9.714], [-1.953, 3.921, 9.714], [-5.895, 3.926, 9.744], [-3.896, 3.941, 11.071], [3.896, 3.904, 11.069], [0.001, 3.921, 11.074], [-4.009, 1.975, 12.491], [0.077, 1.935, 12.478], [-3.927, 5.882, 12.538], [-1.963, 1.957, 14.047], [-1.994, 6.424, 14.238], [-5.865, 5.388, 14.244], [1.59, 3.767, 15.892], [-1.469, 4.011, 15.972], [-5.215, 5.498, 17.687], [-2.234, 6.494, 17.484], [-3.127, 3.123, 18.366], [-0.497, 0.955, 17.992], [0.159, 4.034, 18.516], [1.398, 1.809, 20.625], [-3.427, 6.547, 20.421], [-1.211, 4.324, 21.206], [2.154, 4.961, 20.935], [-4.273, 3.482, 21.173]]}}, {"contact_face": "(211)", "contact_strains_percent": [0.5, -2.2], "area_angstrom2": 92.7, "formula": "As31Ga54In42P30", "electron_barrier_eV": 1.27, "hole_barrier_eV": 0.54, "interface_energy_J_per_m2": 0.36, "k_mesh": [4, 2, 1], "largest_force_eV_per_angstrom": 0.057, "relaxation_settled": true, "thickest_mixed_layer_angstrom": 1.7, "contact_atoms": 42, "contact_atoms_over_3.6_angstrom_from_the_semiconductors": 27, "structure_from_the_learned_potential": {"lattice_angstrom": [[-7.861, 0.0, 0.0], [-3.93, -11.792, 0.0], [3.48, 0.788, 39.566]], "species": ["In", "In", "In", "In", "In", "In", "In", "As", "In", "In", "In", "In", "In", "In", "P", "P", "P", "P", "P", "P", "Ga", "Ga", "Ga", "Ga", "Ga", "Ga", "As", "As", "As", "As", "As", "As", "Ga", "Ga", "Ga", "Ga", "Ga", "Ga", "P", "P", "P", "P", "P", "P", "Ga", "Ga", "Ga", "Ga", "Ga", "Ga", "As", "As", "As", "As", "As", "As", "Ga", "Ga", "Ga", "Ga", "Ga", "Ga", "P", "P", "P", "P", "P", "P", "Ga", "Ga", "Ga", "Ga", "Ga", "Ga", "As", "As", "As", "As", "As", "As", "Ga", "Ga", "Ga", "Ga", "Ga", "Ga", "P", "P", "P", "P", "P", "P", "Ga", "Ga", "Ga", "Ga", "Ga", "Ga", "As", "As", "As", "As", "As", "As", "Ga", "Ga", "Ga", "Ga", "Ga", "Ga", "P", "P", "P", "P", "P", "P", "Ga", "Ga", "Ga", "Ga", "Ga", "Ga", "As", "As", "As", "As", "As", "As", "In", "In", "In", "In", "In", "In", "In", "In", "In", "In", "In", "In", "In", "In", "In", "In", "In", "In", "In", "In", "In", "In", "In", "In", "In", "In", "In", "In", "In"], "cartesian_positions_angstrom": [[-6.512, -7.079, -16.943], [-9.916, -12.02, -16.96], [-4.118, -9.773, -16.42], [-8.69, -4.456, -16.756], [-3.844, -2.401, -16.358], [-7.709, -9.956, -16.23], [-3.809, -5.522, -15.976], [-7.938, -1.987, -15.777], [-9.922, -9.852, -14.229], [-5.785, -2.007, -14.082], [-2.112, -1.971, -14.015], [-6.267, -5.905, -14.169], [-9.333, -5.873, -14.131], [-5.834, -9.815, -14.048], [-9.804, -7.872, -12.599], [-5.913, 0.017, -12.547], [-1.988, 0.014, -12.471], [-5.89, -7.823, -12.516], [-5.903, -3.983, -12.51], [-1.951, -3.972, -12.485], [-7.902, -11.776, -11.165], [-7.868, -7.891, -11.194], [-3.899, -7.829, -11.221], [-7.853, -0.012, -11.169], [-3.93, -3.978, -11.182], [-7.857, -3.906, -11.149], [-7.863, -5.91, -9.755], [-3.922, -9.809, -9.771], [-3.945, -1.981, -9.761], [-7.874, -9.827, -9.724], [-3.924, -5.913, -9.725], [-7.856, -1.956, -9.713], [-5.887, -9.823, -8.315], [-5.904, -5.91, -8.308], [-9.839, -9.82, -8.299], [-9.814, -5.897, -8.301], [-1.98, -1.964, -8.307], [-5.887, -1.968, -8.291], [-9.826, -7.859, -6.951], [-1.965, -3.93, -6.957], [-5.894, -7.869, -6.956], [-5.894, -3.942, -6.957], [-9.825, -11.789, -6.955], [-5.895, -11.79, -6.962], [-7.861, -7.862, -5.61], [-7.861, -3.931, -5.61], [-3.93, -7.862, -5.61], [-3.93, -3.931, -5.61], [-7.861, -11.792, -5.61], [0.0, 0.0, -5.61], [-7.861, -5.896, -4.171], [-7.861, -1.965, -4.171], [-3.93, -5.896, -4.171], [-3.93, -1.965, -4.171], [-7.861, -9.827, -4.171], [-3.93, -9.827, -4.171], [-9.826, -5.896, -2.731], [-1.965, -1.965, -2.731], [-5.896, -5.896, -2.731], [-5.896, -1.965, -2.731], [-9.826, -9.827, -2.731], [-5.896, -9.827, -2.731], [-9.826, -7.862, -1.39], [-1.965, -3.931, -1.39], [-5.896, -7.862, -1.39], [-5.896, -3.931, -1.39], [-9.826, -11.792, -1.39], [-5.896, -11.792, -1.39], [-7.861, -7.862, -0.048], [-7.861, -3.931, -0.048], [-3.93, -7.862, -0.048], [-3.93, -3.931, -0.048], [-7.861, -11.792, -0.048], [0.0, 0.0, -0.048], [-7.861, -5.896, 1.39], [-7.861, -1.965, 1.39], [-3.93, -5.896, 1.39], [-3.93, -1.965, 1.39], [-7.861, -9.827, 1.39], [-3.93, -9.827, 1.39], [-9.826, -5.896, 2.83], [-1.965, -1.965, 2.83], [-5.896, -5.896, 2.83], [-5.896, -1.965, 2.83], [-9.826, -9.827, 2.83], [-5.896, -9.827, 2.83], [-9.826, -7.862, 4.172], [-1.965, -3.931, 4.172], [-5.896, -7.862, 4.172], [-5.896, -3.931, 4.172], [-9.826, -11.792, 4.172], [-5.896, -11.792, 4.172], [-7.861, -7.862, 5.513], [-7.861, -3.931, 5.513], [-3.93, -7.862, 5.513], [-3.93, -3.931, 5.513], [-7.861, -11.792, 5.513], [0.0, 0.0, 5.513], [-7.864, -5.895, 6.953], [-7.861, -1.97, 6.949], [-3.931, -5.894, 6.952], [-3.933, -1.968, 6.951], [-7.863, -9.825, 6.948], [-3.934, -9.827, 6.944], [-5.898, -1.987, 8.392], [-9.828, -5.905, 8.395], [-9.832, -9.81, 8.381], [-5.897, -5.874, 8.392], [-1.965, -1.954, 8.385], [-5.896, -9.836, 8.384], [-1.96, -3.925, 9.721], [-5.902, -0.002, 9.691], [-5.896, -7.855, 9.703], [-5.893, -3.933, 9.785], [-9.838, -7.864, 9.757], [-5.896, -11.791, 9.743], [-3.882, -3.929, 11.111], [-3.97, -0.004, 11.06], [-7.897, -3.919, 11.119], [-3.976, -7.84, 11.094], [-7.83, -7.848, 11.07], [-7.825, -0.002, 11.071], [-3.887, -5.896, 12.559], [-7.866, -9.831, 12.483], [-3.911, -1.95, 12.526], [-7.853, -1.934, 12.543], [-3.978, -9.83, 12.519], [-7.897, -5.909, 12.528], [-5.944, -10.237, 14.19], [-5.867, -2.036, 14.246], [-9.848, -9.597, 14.144], [-1.963, -1.56, 14.236], [-9.811, -6.378, 14.289], [-5.905, -5.714, 14.181], [-5.556, 0.168, 16.231], [-1.717, -3.913, 15.939], [-6.047, -7.991, 16.035], [-6.524, -3.971, 16.444], [-7.923, -1.439, 17.363], [-6.56, -11.629, 16.826], [-3.726, -6.188, 17.007], [-8.983, -8.31, 16.656], [-9.465, -4.476, 18.9], [-5.012, -9.411, 18.407], [-4.061, -2.658, 17.45], [-6.979, -6.265, 18.437], [-10.264, -10.834, 18.997], [-10.17, -7.671, 19.388], [-1.233, -0.454, 20.026], [-4.56, -4.926, 20.001], [-7.647, -9.766, 20.118], [-7.007, -2.908, 20.196], [-10.242, -11.397, 22.061], [-2.25, -3.281, 21.572], [-5.178, -7.802, 20.937], [-4.27, -1.329, 20.14], [-8.001, -6.66, 21.354]]}, "structure_relaxed_in_r2scan": {"lattice_angstrom": [[-7.861, 0.0, 0.0], [-3.93, -11.792, 0.0], [3.061, 0.593, 39.661]], "species": ["In", "In", "In", "In", "In", "In", "In", "As", "In", "In", "In", "In", "In", "In", "P", "P", "P", "P", "P", "P", "Ga", "Ga", "Ga", "Ga", "Ga", "Ga", "As", "As", "As", "As", "As", "As", "Ga", "Ga", "Ga", "Ga", "Ga", "Ga", "P", "P", "P", "P", "P", "P", "Ga", "Ga", "Ga", "Ga", "Ga", "Ga", "As", "As", "As", "As", "As", "As", "Ga", "Ga", "Ga", "Ga", "Ga", "Ga", "P", "P", "P", "P", "P", "P", "Ga", "Ga", "Ga", "Ga", "Ga", "Ga", "As", "As", "As", "As", "As", "As", "Ga", "Ga", "Ga", "Ga", "Ga", "Ga", "P", "P", "P", "P", "P", "P", "Ga", "Ga", "Ga", "Ga", "Ga", "Ga", "As", "As", "As", "As", "As", "As", "Ga", "Ga", "Ga", "Ga", "Ga", "Ga", "P", "P", "P", "P", "P", "P", "Ga", "Ga", "Ga", "Ga", "Ga", "Ga", "As", "As", "As", "As", "As", "As", "In", "In", "In", "In", "In", "In", "In", "In", "In", "In", "In", "In", "In", "In", "In", "In", "In", "In", "In", "In", "In", "In", "In", "In", "In", "In", "In", "In", "In"], "cartesian_positions_angstrom": [[-6.242, -7.181, -16.961], [-9.967, -12.215, -17.026], [-4.006, -9.658, -16.341], [-8.669, -4.372, -16.78], [-3.744, -2.32, -16.432], [-7.764, -10.086, -16.346], [-3.783, -5.556, -15.911], [-7.978, -1.958, -15.694], [-9.802, -9.803, -14.181], [-5.772, -1.982, -14.108], [-2.144, -1.976, -13.987], [-6.303, -5.929, -14.186], [-9.338, -5.893, -14.118], [-5.937, -9.805, -14.07], [-9.812, -7.854, -12.541], [-5.899, 0.022, -12.544], [-2.017, 0.025, -12.47], [-5.916, -7.828, -12.502], [-5.909, -3.98, -12.552], [-1.976, -3.983, -12.478], [-7.908, -11.775, -11.15], [-7.872, -7.887, -11.17], [-3.926, -7.838, -11.215], [-7.864, -0.01, -11.196], [-3.955, -3.985, -11.191], [-7.86, -3.897, -11.18], [-7.863, -5.892, -9.752], [-3.933, -9.818, -9.767], [-3.952, -1.988, -9.759], [-7.88, -9.825, -9.706], [-3.938, -5.913, -9.722], [-7.859, -1.953, -9.728], [-5.89, -9.829, -8.304], [-5.909, -5.907, -8.297], [-9.849, -9.822, -8.29], [-9.82, -5.892, -8.301], [-1.983, -1.966, -8.311], [-5.894, -1.968, -8.291], [-9.829, -7.855, -6.952], [-1.967, -3.927, -6.956], [-5.897, -7.868, -6.952], [-5.898, -3.937, -6.954], [-9.829, -11.791, -6.953], [-5.897, -11.795, -6.959], [-7.861, -7.862, -5.61], [-7.861, -3.931, -5.61], [-3.93, -7.862, -5.61], [-3.93, -3.931, -5.61], [-7.861, -11.792, -5.61], [0.0, 0.0, -5.61], [-7.861, -5.896, -4.171], [-7.861, -1.965, -4.171], [-3.93, -5.896, -4.171], [-3.93, -1.965, -4.171], [-7.861, -9.827, -4.171], [-3.93, -9.827, -4.171], [-9.826, -5.896, -2.731], [-1.965, -1.965, -2.731], [-5.896, -5.896, -2.731], [-5.896, -1.965, -2.731], [-9.826, -9.827, -2.731], [-5.896, -9.827, -2.731], [-9.826, -7.862, -1.39], [-1.965, -3.931, -1.39], [-5.896, -7.862, -1.39], [-5.896, -3.931, -1.39], [-9.826, -11.792, -1.39], [-5.896, -11.792, -1.39], [-7.861, -7.862, -0.048], [-7.861, -3.931, -0.048], [-3.93, -7.862, -0.048], [-3.93, -3.931, -0.048], [-7.861, -11.792, -0.048], [0.0, 0.0, -0.048], [-7.861, -5.896, 1.39], [-7.861, -1.965, 1.39], [-3.93, -5.896, 1.39], [-3.93, -1.965, 1.39], [-7.861, -9.827, 1.39], [-3.93, -9.827, 1.39], [-9.826, -5.896, 2.83], [-1.965, -1.965, 2.83], [-5.896, -5.896, 2.83], [-5.896, -1.965, 2.83], [-9.826, -9.827, 2.83], [-5.896, -9.827, 2.83], [-9.826, -7.862, 4.172], [-1.965, -3.931, 4.172], [-5.896, -7.862, 4.172], [-5.896, -3.931, 4.172], [-9.826, -11.792, 4.172], [-5.896, -11.792, 4.172], [-7.861, -7.862, 5.513], [-7.861, -3.931, 5.513], [-3.93, -7.862, 5.513], [-3.93, -3.931, 5.513], [-7.861, -11.792, 5.513], [0.0, 0.0, 5.513], [-7.857, -5.891, 6.954], [-7.855, -1.971, 6.952], [-3.926, -5.889, 6.953], [-3.928, -1.97, 6.954], [-7.854, -9.824, 6.945], [-3.927, -9.826, 6.946], [-5.892, -1.985, 8.396], [-9.821, -5.887, 8.395], [-9.818, -9.816, 8.375], [-5.889, -5.872, 8.392], [-1.958, -1.961, 8.389], [-5.891, -9.823, 8.384], [-1.954, -3.919, 9.746], [-5.879, -0.0, 9.694], [-5.882, -7.844, 9.709], [-5.888, -3.932, 9.785], [-9.82, -7.858, 9.725], [-5.886, -11.786, 9.722], [-3.897, -3.926, 11.121], [-3.937, -0.019, 11.052], [-7.874, -3.923, 11.131], [-3.934, -7.831, 11.062], [-7.837, -7.844, 11.048], [-7.826, 0.004, 11.035], [-3.846, -5.908, 12.551], [-7.84, -9.826, 12.441], [-3.888, -1.946, 12.544], [-7.845, -1.908, 12.519], [-3.933, -9.817, 12.468], [-7.914, -5.925, 12.539], [-5.895, -10.066, 14.147], [-5.876, -1.766, 14.222], [-9.812, -9.648, 14.115], [-1.923, -1.568, 14.245], [-9.808, -6.252, 14.356], [-5.877, -5.924, 14.151], [-5.3, 0.248, 16.285], [-1.514, -3.868, 16.028], [-6.098, -8.01, 16.254], [-6.262, -3.934, 16.25], [-7.764, -1.435, 17.366], [-6.327, -11.568, 16.646], [-3.762, -6.149, 17.035], [-9.05, -8.242, 16.579], [-9.506, -4.506, 19.039], [-5.046, -9.52, 18.59], [-3.884, -2.738, 17.574], [-6.982, -5.977, 18.423], [-10.235, -10.877, 18.997], [-10.277, -7.774, 19.289], [-1.375, -0.594, 20.013], [-4.592, -5.024, 20.115], [-7.775, -9.787, 20.303], [-7.08, -2.907, 20.264], [-10.464, -11.509, 22.176], [-2.55, -3.428, 21.724], [-5.397, -7.82, 21.002], [-4.351, -1.368, 20.164], [-8.229, -6.763, 21.318]]}}], "notes_on_the_results": {"notes": ["in cells 1, 2, 3 and 4 the two interfaces together are rich in the semiconductor's anions, as the search could choose among a face's endings and add atoms; a real contact with fewer to draw on could have another barrier", "in all of its cells the two crystals have mixed, so the interface isn't abrupt: the barrier there is that of the mixed layer found, and not of the contact's own crystal and face, and the interface energy includes the heat of that reaction, as far as this thin cell and short search let it go", "the search could add or remove atoms at the chemical potentials given, as if from a reservoir, and the interface energy includes what that gained; had the two crystals been their only source, with pure elements left over or the alloy's proportions shifted, the same cells would give 0.67 J/m², or less if those elements reacted in turn", "in cell 1 the thin contact has sheared, changed its structure or lost its order, as most atoms in its middle have left its crystal's sites, and the interface energy includes what that gained", "the learned potential has this contact's own cell up to 4% from r²SCAN's, so its choice of cells, and the strain energy that the interface energy rests on, are less sure", "along (001) this ordered alloy is a stack of pure planes, and the search tried only three of each face's four endings, so which parent compound's layer meets the contact, and a surplus of up to a plane, may come from that limit or from only a slight preference"]}, "run_times": ["structure search with the learned potential PET-MAD, 8 runs (84 to 164 atoms): 315 to 804 s each on 16 vCPUs (AMD EPYC).", "r²SCAN relaxation in our DFT code, 4 runs (84 to 164 atoms): 331 to 1,068 s each on 16 vCPUs (Intel Xeon).", "r²SCAN single point in our DFT code (164 atoms): 406 s on 60 vCPUs (AMD EPYC).", "r²SCAN single point in our DFT code (144 atoms): 548 s on 60 vCPUs (AMD EPYC).", "r²SCAN single point in our DFT code, 2 runs (84 to 157 atoms): 263 to 297 s each on 16 vCPUs (Intel Xeon)."]}